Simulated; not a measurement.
{"formula": "Ca3Fe2Si3O12", "space_group": "Ia-3d", "property": "relaxed structure and ground state", "method": {"name": "rVV10", "program": "VASP 6.6.1", "in_general": "The crystal is relaxed with density functional theory in VASP, a plane-wave PAW code, using rVV10, a nonlocal van der Waals functional, with spin. DFT starts from a learned potential's guess (PET-MAD or PET-OMat) where that lies near the starting structure, and from the starting structure too where the guess goes far. A few collinear magnetic orders are tried wherever a moment survives, and the relaxation keeps the starting symmetry unless such an order lowers it. All this is at 0 K, for perfectly ordered crystals, without zero-point energy, spin–orbit coupling or a Hubbard U. VASP gives the energies, forces and stresses, and our own optimiser moves the atoms and the cell, with the stress corrected for the finite cutoff.", "caveats": ["This functional's exchange is a GGA's, which makes a magnetic insulator's gap far too narrow, or closes it. In our test rev-vdW-DF2 gave NiCl₂ 1.0 eV, where HSE06 gave 4.2."]}, "notes": ["This functional's exchange is a GGA's, which makes a magnetic insulator's gap far too narrow, or closes it. In our test rev-vdW-DF2 gave NiCl₂ 1.0 eV, where HSE06 gave 4.2."], "values": {"volume_Å3_per_atom": 11.31, "density_g_per_cm3": 3.73, "formation_energy_eV_per_atom": -2.728, "band_gap_eV": 0.9, "least_direct_gap_eV": 0.9, "magnetic_order": "antiferromagnetic", "net_spin_moment_μB_per_formula_unit": 0.0, "largest_atomic_spin_moment_μB": 3.83}, "structure": {"cell": {"a": 12.184}, "sites": [["Ca", "24c", 0.125, 0, 0.25], ["Fe", "16a", 0, 0, 0], ["Si", "24d", 0.375, 0, 0.25], ["O", "96h", 0.0393, 0.0501, 0.6561]], "relaxed_in": "rVV10", "starting_structure": "a measured one from the Crystallography Open Database", "before_relaxation": {"space_group": "Ia-3d", "cell": {"a": 12.064}, "sites": [["Ca", "24c", 0.125, 0, 0.25], ["Fe", "16a", 0, 0, 0], ["Si", "24d", 0.375, 0, 0.25], ["O", "96h", 0.0393, 0.0486, 0.6554]]}}, "measured": ["Measured at an unlisted temperature: a = 12.064 Å (Pilati et al., Acta Crystallographica B, 1996; COD 2101484). The relaxed volume is 3.0% larger. In the measured cell, the relaxed fractional coordinates put every atom within 0.02 Å of its measured place."], "notes_on_the_results": {"notes": ["Relaxed Ca₃Fe₂Si₃O₁₂: space group Ia-3d, 80 atoms in the primitive cell, 11.31 Å³ per atom, 3.73 g/cm³", "Neighbours: Ca has 8 O (4 at 2.38 and 4 at 2.51 Å). Fe has 6 O at 2.05 Å [FeO₆ octahedron]. Si has 4 O at 1.67 Å [SiO₄ tetrahedron, angles 102 to 113°]. O has 1 Si at 1.67 Å, 1 Fe at 2.05 Å (Si–O–Fe 132°) and 2 Ca at 2.38 and 2.51 Å. The shortest Ca–Si distance is 3.05 Å, Ca–Fe 3.41 Å, Fe–Si 3.41 Å, Ca–Ca 3.73 Å and Si–Si 3.73 Å.", "Formation energy: −2.728 eV per atom, from fcc Ca (space group Fm-3m), ferromagnetic bcc Fe (space group Im-3m), Si (space group Fd-3m) and O₂ molecules.", "Magnetism: antiferromagnetic, with no net moment. Spins are opposed in half of the Fe–Fe pairs at 5.28 Å and in 2/3 at 6.09 Å. The moments within atomic spheres, whose radii are about 0.4 of each atom's shortest bond and so grow with it, are Fe ±3.83, O ±0.09 μB. A doubled cell would be over our limit of 80 atoms, so spins that are one cell apart were parallel in every start.", "This is the lowest state found from five collinear starts. On the structure relaxed from parallel spins, rougher runs with fewer k-points give the states these energies in meV per Fe, by the share of Fe–Fe pairs that are opposed: this order (half at 5.28 Å), −23; all at 5.28 Å, −23; parallel, 0; no moments, +834. With the full k-points, and relaxed only where that promised a gain, this state lies 23 meV per Fe below parallel spins. Relaxing this order promised next to no gain, so its structure is the one to which the parallel start relaxed. In the list, the state at +834 is a metal.", "Band gap (rVV10): 0.90 eV, direct, at Γ. The valence bands are as high at N, to within 0.01 eV."]}, "run_times": {"this_calculation": ["The learned potential PET-OMat, first guess at the structure, which DFT may not use (80 atoms): 8 s on 4 vCPUs (Intel Xeon).", "VASP, rVV10 single point, 11 runs (80 atoms): from 6.0 min (3×3×3 k-mesh, light settings) to 53 min (32 k-points, spin-polarised) on 32 vCPUs, summing to 3.2 h.", "The learned potential PET-OMat, finite-difference Hessian to precondition DFT's relaxation (80 atoms): 15 s on 4 vCPUs (AMD EPYC).", "VASP, rVV10 relaxation (80 atoms, 3×3×3 k-mesh, spin-polarised, 3 steps): 50 min on 32 vCPUs (Intel Xeon).", "VASP, rVV10 single point with band energies (80 atoms, 3×3×3 k-mesh, bands at 84 k-points, spin-polarised): 6.8 h on 32 vCPUs (AMD EPYC).", "Together these used 346 vCPU-hours."]}}